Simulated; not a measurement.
{"formula": "BaLa2Zn6", "space_group": "P6/mmm", "property": "electric field gradients and quadrupole couplings", "method": {"name": "r²SCAN", "program": "dft", "known_error": "In our tests on 74 crystals, 83 quadrupole couplings of various elements lay typically 10% from the measured ones, and within 25% four times in five, though small ones can be far off."}, "notes": ["The gradients are for atoms at rest. Vzz is the tensor's principal value of largest size. A coupling is the size of eQVzz/h, for the isotope's tabulated quadrupole moment Q (Stone, IAEA, INDC(NDS)-0833, 2021)."], "caution": "Some of these results are doubtful; see the notes after them.", "values": {"sites": {"Ba": {"Vzz_1e21_V_per_m2": 7.95, "asymmetry": 0.0, "isotope": "137Ba", "quadrupole_coupling_size_MHz": 45.4, "highest_NQR_line_MHz": 22.7}, "La": {"Vzz_1e21_V_per_m2": -0.75, "asymmetry": 0.0, "Vzz_axis": "along c", "isotope": "139La", "quadrupole_coupling_size_MHz": 3.74, "highest_NQR_line_MHz": 0.802}, "Zn": {"Vzz_1e21_V_per_m2": 8.25, "asymmetry": 0.31, "isotope": "67Zn", "quadrupole_coupling_size_MHz": 24.3, "highest_NQR_line_MHz": 7.16}}}, "structure": {"cell": {"a": 8.069, "c": 3.857}, "sites": [["Ba", "1a", 0, 0, 0], ["La", "2c", "1/3", "2/3", 0], ["Zn", "6k", 0.3407, 0, 0.5]], "relaxed_in": "r²SCAN", "starting_structure": "a calculated one from the Alexandria database"}, "ground_state": {"method": "r²SCAN", "program": "dft", "energy_above_hull_meV_per_atom": 62, "magnetic_order": "none"}, "notes_on_the_results": {"notes": ["At Ba and Zn, a coarser mesh of k-points may change the gradient by up to a quarter, or by 0.04 × 10²¹ V/m² where it is small."]}, "run_times": {"this_property": ["r²SCAN single point with electric field gradients (9 atoms, 2,100 k-points): 18 s on 16 vCPUs (AMD EPYC).", "r²SCAN single point with electric field gradients (9 atoms, 1,088 k-points): 26 s on 4 vCPUs (Intel Xeon).", "Together these used 6.5 vCPU-minutes."]}}